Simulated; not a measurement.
{"material": "amorphous Si₄₄H₃₈B₁₈ at 1.761 g/cm³", "nominal_atomic_percent": {"B": 18.0, "H": 38.0, "Si": 44.0}, "how_its_cells_were_made": "Learned potentials (NEPs) cooled 6 melts of about 138 atoms (starting temperature 2200 to 2400 K) at 5.1 to 84 K/ps, at the stated density. Of several coolings of each, the amorphous one of lowest energy was annealed by the learned potential PET-MAD. The amorphous ones were 6 from NEP89. VASP, in r²SCAN+rVV10 without spin, then relaxed each glass's atoms at 0 K. Springs hindered gas molecules from forming while it was hot. The density is an input. So fast a quench leaves far more dangling bonds than a real film has, and the composition may really crystallise or unmix.", "caution": "Some of these results are doubtful; see the notes after them.", "cell": "Number 3 of 5. One cell's values scatter about the glass's.", "atoms_in_the_cell": {"B": 25, "H": 53, "Si": 61}, "structure": {"method": "A learned potential's quench, last relaxed in r²SCAN+rVV10 by our DFT code.", "cubic_cell_side_angstrom": 12.43, "positions_angstrom": {"B": [[2.41, 9.13, 7.05], [4.53, 6.32, 7.7], [1.24, 0.91, 1.51], [10.86, 7.41, 10.3], [12.4, 7.92, 9.59], [7.69, 9.23, 11.62], [12.22, 3.3, 4.04], [1.42, 6.18, 11.41], [0.45, 7.34, 12.37], [7.7, 5.02, 0.29], [6.08, 9.45, 12.31], [12.28, 5.69, 12.12], [1.12, 6.54, 9.68], [0.63, 11.77, 0.88], [12.01, 8.42, 11.24], [3.22, 8.55, 10.37], [11.86, 6.28, 9.39], [1.22, 7.85, 10.82], [7.46, 8.88, 0.87], [0.89, 11.57, 9.87], [2.21, 11.86, 1.57], [11.04, 5.7, 10.83], [0.28, 5.19, 10.47], [8.3, 8.0, 7.34], [11.15, 7.05, 12.02]], "H": [[7.67, 9.76, 1.66], [3.91, 5.64, 8.49], [7.84, 8.48, 10.72], [2.39, 9.05, 5.83], [0.53, 4.06, 10.19], [9.78, 11.89, 9.32], [1.83, 11.33, 10.58], [10.66, 10.07, 1.26], [10.15, 4.92, 10.81], [10.33, 7.24, 0.42], [1.51, 9.96, 4.12], [3.54, 9.68, 10.64], [6.22, 6.34, 10.43], [8.65, 5.58, 12.24], [12.41, 8.69, 8.69], [0.44, 3.5, 3.06], [2.47, 5.75, 11.79], [1.31, 8.98, 7.49], [7.76, 11.91, 0.34], [12.22, 4.95, 0.62], [1.94, 6.34, 8.84], [0.15, 10.65, 9.64], [3.46, 9.79, 0.76], [8.57, 9.0, 0.12], [11.46, 8.35, 6.31], [7.56, 5.31, 1.47], [6.48, 5.53, 3.3], [3.36, 12.12, 0.97], [0.23, 3.23, 0.19], [5.81, 10.75, 12.39], [1.97, 4.42, 1.96], [1.71, 10.98, 0.74], [3.74, 7.71, 11.04], [0.32, 11.66, 12.18], [9.46, 8.2, 7.56], [7.42, 7.76, 1.29], [5.63, 6.67, 8.05], [7.66, 7.58, 8.28], [2.44, 11.31, 2.59], [5.55, 9.03, 11.33], [9.83, 7.84, 9.9], [0.66, 1.27, 2.49], [11.76, 9.55, 11.5], [7.72, 5.11, 8.98], [9.42, 2.43, 0.06], [6.38, 9.79, 9.36], [5.15, 6.55, 0.12], [1.97, 8.88, 10.71], [3.6, 1.07, 11.22], [10.9, 0.31, 11.25], [11.45, 6.0, 8.16], [3.82, 12.01, 9.63], [9.49, 7.69, 2.69]], "Si": [[7.32, 1.47, 5.69], [9.34, 2.62, 5.77], [4.78, 3.68, 11.41], [8.72, 0.27, 8.64], [11.36, 4.99, 4.84], [6.84, 2.61, 1.99], [1.11, 7.59, 1.86], [7.26, 11.17, 11.57], [0.33, 9.33, 3.45], [5.6, 9.85, 8.09], [0.28, 6.64, 3.79], [3.34, 4.76, 2.45], [8.55, 3.49, 3.33], [3.82, 8.37, 8.42], [4.82, 12.15, 8.53], [6.02, 5.65, 11.74], [10.39, 12.32, 3.45], [3.44, 7.15, 2.26], [5.18, 9.71, 3.48], [0.92, 1.99, 12.21], [0.7, 2.21, 5.5], [9.42, 2.45, 8.15], [4.66, 3.19, 1.26], [3.19, 1.32, 1.72], [4.14, 11.24, 4.86], [3.08, 11.01, 6.99], [6.23, 6.26, 4.58], [8.04, 3.02, 0.04], [1.7, 6.04, 5.58], [0.7, 3.22, 7.65], [6.41, 0.97, 3.61], [3.36, 7.4, 6.32], [5.1, 5.02, 6.15], [2.87, 2.37, 10.96], [4.63, 9.03, 1.27], [7.56, 3.64, 8.87], [9.08, 4.88, 5.07], [12.42, 5.25, 6.96], [10.54, 2.23, 3.78], [6.13, 3.08, 7.08], [9.17, 8.21, 4.05], [11.66, 10.88, 2.03], [6.67, 2.45, 10.69], [8.36, 11.78, 6.56], [6.72, 0.26, 9.87], [1.53, 12.39, 8.16], [7.36, 9.67, 6.6], [2.43, 2.14, 8.69], [3.26, 4.39, 4.82], [8.11, 11.85, 3.77], [11.05, 9.16, 5.13], [4.06, 0.8, 3.81], [4.28, 1.77, 7.4], [10.61, 11.47, 5.66], [8.16, 6.89, 5.67], [12.2, 0.69, 10.6], [4.45, 7.7, 4.31], [7.37, 9.71, 4.26], [12.14, 0.5, 6.76], [11.57, 1.88, 8.67], [3.04, 2.14, 5.39]]}}, "density": {"method": "It's an input.", "g_per_cm3": 1.76}, "pressure": {"method": "The static pressure at that density, in r²SCAN+rVV10 by our DFT code.", "known_error": "It was within 1.5 GPa of VASP's in 19 films. It depends on the quench, and isn't a prediction of a deposited film's stress.", "gpa": 0.7}, "thermal_conductivity": {"method": "Calculated by the harmonic theory of Allen and Feldman, in r²SCAN+rVV10 without spin, by our plane-wave PAW DFT code. That relaxed the cell's atoms again at its volume, to 0.003 eV/Å, and found its force constants by perturbation theory, at 500 eV and the k-point (¼, ¼, ¼). They were interpolated to 4×4×4 wavevectors. The long-ranged forces of the Born charges are left out in this cell, where the filled and empty levels at that k-point, which may be a defect's, lie within 0.5 eV, and the levels there are smeared by 0.05 eV. A mode's diffusivity sums its couplings to the others by the heat flux, and we gave that sum's delta function a Gaussian's standard deviation of 1.3 meV, which is four spacings of the lower half of the modes. The modes have Bose–Einstein statistics, and the structure is frozen at every temperature. Anharmonicity, the long free paths of sound waves, any electrons' heat and a film's interfaces are left out.", "known_error": "It failed its check, and can read far too low. For 17 films of silicon nitride, silicon and carbon at room temperature, it gave a median 0.7 of the measured value, and 0.4 to 1.0 for eight in ten. It told them apart no better than one constant does. Hydrogenated silicon came out at a third of the measured value, and a bulk diamond-like carbon at under a tenth. Three carbon films read 0.8 to 1.5 at room temperature, and 0.4 to 0.9 at 100 K.", "at_300_k_w_per_m_k": 0.421, "along_x_y_and_z_at_300_k_w_per_m_k": [0.444, 0.427, 0.39], "by_temperature_w_per_m_k": {"100 K": 0.277, "150 K": 0.342, "200 K": 0.381, "250 K": 0.405, "300 K": 0.421, "400 K": 0.439, "500 K": 0.449, "600 K": 0.455}}, "notes_on_the_results": {"caution": ["Some or all of this glass's cells have partly unmixed, into domains about as wide as a cell. So the values can depend on the cell's size, and needn't be a uniform glass's."], "remarks": ["At this density 1 of the 6 melts ended with a large hole, or with no network that runs through the cell in all three directions, and is left out."]}, "run_times": ["r²SCAN+rVV10 relaxation, perturbation theory and Allen–Feldman sums in our DFT code (139 atoms): 2,137 s on 16 vCPUs (AMD EPYC)."]}